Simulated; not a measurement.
{"formula": "PbTe", "space_group": "Fm-3m", "property": "Seebeck coefficient against doping and temperature", "of": {"carriers": "electrons"}, "method": {"name": "Boltzmann equation at a constant relaxation time, on r²SCAN's bands with spin–orbit coupling and without rVV10", "program": "The DFT code and BoltzTraP2 26.3.1", "known_error": "In our tests on six undoped semimetals at 300 K, it had the wrong sign in four, and missed the measured coefficients by 9 to 177 μV/K. In our tests on 18 doped crystals with gaps under 1 eV in r²SCAN, it missed 76 measured coefficients by 24 μV/K in the median, and nine in ten by under 100."}, "notes": ["BoltzTraP2 interpolated the bands from 254 k-points that symmetry leaves distinct, and misses further points near the edges by about 3 meV.", "The undoped values hang on the gap, and the coefficient above all on the assumption that electrons and holes have the same relaxation time.", "Each mass is that of one parabolic band with as many electrons and the same conductivity or Seebeck coefficient. Those are of the electrons alone, and count the undoped crystal's own among them.", "While one sign of carrier conducts, the coefficient depends on how the relaxation time changes with energy, and not on its length. The second set of values has scattering in proportion to the density of states, which in doped crystals missed measurements by more, nearly always falling short, and sometimes had the wrong sign.", "Doping only moves the Fermi level in the static crystal's bands, which is crude at 10²¹ per cm³. Phonon drag and polarons are left out, and whether the crystal can be so doped or so heated isn't calculated.", "The remaining notes are on the crystal's structure and ground state.", "The ground state's two gaps alone don't show whether spin–orbit coupling has inverted the bands.", "Without spin–orbit coupling, the gap in r²SCAN+rVV10 of a compound of Pb, Bi or Po can be far wider than the real one, as it is in PbTe and Bi₂Te₃.", "With spin–orbit coupling a gap in r²SCAN+rVV10 is usually too narrow, unless the bands are inverted, so it needn't be nearer the real one than the gap without."], "caution": "Some of these results are doubtful; see the notes after them.", "values": {"net_doping_per_cm3": [1e+18, 1e+19, 1e+20, 1e+21], "seebeck_coefficient_microvolt_per_K": {"300 K": [-211, -95, -43, null], "600 K": [-52, -150, -87, null], "900 K": [-9, -70, -128, null]}, "seebeck_coefficient_with_scattering_by_density_of_states_microvolt_per_K": {"300 K": [-149, -26, 0, null], "600 K": [-92, -72, -5, null], "900 K": [-72, -68, -19, null]}, "conductivity_over_relaxation_time_1e18_per_ohm_m_s": {"300 K": [0.69, 4.7, 23, null], "600 K": [2.1, 4.1, 22, null], "900 K": [6.2, 6.8, 21, null]}, "undoped_seebeck_coefficient_microvolt_per_K": {"300 K": -30, "600 K": -17, "900 K": -1}, "undoped_seebeck_coefficient_with_scattering_by_density_of_states_microvolt_per_K": {"300 K": -85, "600 K": -88, "900 K": -72}, "undoped_conductivity_over_relaxation_time_1e18_per_ohm_m_s": {"300 K": 0.25, "600 K": 2.0, "900 K": 6.1}, "undoped_carriers_of_each_sign_per_cm3": {"300 K": 2e+17, "600 K": 3.1e+18, "900 K": 1.4e+19}, "fermi_level_above_the_conduction_band_bottom_eV": {"300 K": [0.0, 0.1, 0.29, null], "600 K": [-0.01, 0.06, 0.27, null], "900 K": [0.03, 0.05, 0.24, null]}, "conductivity_mass_in_electron_masses": {"300 K": [0.044, 0.061, 0.12, null], "600 K": [0.067, 0.076, 0.13, null], "900 K": [0.097, 0.1, 0.14, null]}, "seebeck_mass_in_electron_masses": {"300 K": [0.13, 0.16, 0.31, null], "600 K": [0.18, 0.19, 0.33, null], "900 K": [0.25, 0.26, 0.37, null]}, "highest_power_factor_over_relaxation_time_1e10_W_per_m_K2_s": {"300 K": 6.2, "600 K": 27, "900 K": 61}, "doping_at_that_power_factor_per_cm3": {"300 K": 4e+20, "600 K": 4e+20, "900 K": 5e+20}, "seebeck_coefficient_at_that_power_factor_microvolt_per_K": {"300 K": -32, "600 K": -63, "900 K": -93}, "with_a_coefficient_of_at_least_100_microvolt_per_K": {"highest_power_factor_over_relaxation_time_1e10_W_per_m_K2_s": {"300 K": 4.4, "600 K": 16, "900 K": 52}, "doping_at_that_power_factor_per_cm3": {"300 K": 4e+18, "600 K": 6e+19, "900 K": 3e+20}, "seebeck_coefficient_at_that_power_factor_microvolt_per_K": {"300 K": -134, "600 K": -101, "900 K": -101}}, "gap_of_these_bands_eV": 0.1}, "structure": {"cell": {"a": 6.492}, "sites": [["Pb", "4a", 0, 0, 0], ["Te", "4b", 0.5, 0.5, 0.5]], "relaxed_in": "r²SCAN+rVV10", "starting_structure": "a measured one from the Crystallography Open Database"}, "ground_state": {"method": "r²SCAN+rVV10", "program": "dft", "energy_above_hull_meV_per_atom": 0, "magnetic_order": "none"}, "notes_on_the_results": {"notes": ["The undoped crystal's own electrons and holes change the coefficient by 10 μV/K or more up to 10¹⁸ per cm³ at 300 K, up to 10¹⁹ at 600 K and up to 10¹⁹ at 900 K, and the second set's often at heavier doping and lower temperature too. Those values hang on the gap, and on giving electrons and holes the same relaxation time. r²SCAN usually makes a gap too narrow. HSE06 gives these bands a gap of 0.20 eV.", "The bands have a gap of 0.10 eV, against a gap of 1.05 eV without spin–orbit coupling. A narrow gap or an overlap can change much with the method, and these results with it.", "Within 0.3 eV of their bottom, the conduction bands have minima at L (4 valleys). Valleys with a barrier of under 15 meV between them count as one.", "A null Seebeck coefficient at one doping is where the Fermi level would lie over 0.5 eV beyond the gap, which wasn't calculated.", "The highest power factor is sought among the dopings of 10¹⁷ to 10²¹ per cm³ that give the coefficient the carriers' own sign, and leave the Fermi level within 0.5 eV of the gap. At 300, 600 and 900 K it is still rising at one of those limits. At 300, 600 and 900 K its coefficient is under 100 μV/K in size, so the carriers' own conduction of heat would leave a poor thermoelectric."]}, "run_times": {"this_property": ["r²SCAN single point, 2 runs (2 atoms): 1 s (5×5×5 k-mesh) and 2 s (8×8×8 k-mesh) on 4 vCPUs (Intel Xeon).", "r²SCAN single point with band energies, 2 runs (2 atoms, 5×5×5 k-mesh): 1 s (bands at 13 k-points) and 2 s (bands at 47 k-points) on 4 vCPUs (Intel Xeon).", "r²SCAN+SOC single point with band energies, 4 runs (2 atoms, 5×5×5 k-mesh): from 8 s (bands at 29 k-points) to 18 s (bands at 92 k-points) on 4 vCPUs (AMD EPYC), summing to 56 s.", "BoltzTraP2, band interpolation and Boltzmann transport (2 atoms, 3 bands, 254 irreducible k-points): 13 s on 4 vCPUs (AMD EPYC).", "BoltzTraP2, band interpolation and search for valleys (2 atoms, 3 bands, 254 irreducible k-points): 12 s on 4 vCPUs (AMD EPYC).", "Together these used 5.8 vCPU-minutes."]}}